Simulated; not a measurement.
{"formula": "CaCrO4", "space_group": "Cmcm", "property": "effective masses", "method": {"name": "r²SCAN without spin–orbit coupling or phonons, as the bare bands' conductivity masses, averaged over each edge's carriers at 300 K", "program": "The DFT code and BoltzTraP2 26.3.1", "known_error": "We have no test on bands as narrow as its electrons', whose masses depend strongly on the functional, and whose real carriers often hop as small polarons, while in our tests the holes' masses of nine semiconductors were 13% off HSE06's."}, "notes": ["A carrier's mass is the harmonic mean over directions.", "The distance to the next band is the least at one k-point, among the states within 0.1 eV of the edge.", "Coordinates of k are in the reciprocal axes of the conventional cell.", "The remaining notes are on the crystal's structure and ground state.", "In a chromate or an alkali metal's vanadate, the gap in r²SCAN can be too wide, as four were by 15 to 23% in our tests."], "values": {"electron_mass_mₑ": 4.9, "electron_masses_by_direction_mₑ": {"along a": 2.9, "along c": 6.5, "along b": 8.5}, "electron_density_of_states_mass_mₑ": 6.1, "effective_density_of_conduction_states_at_300_K_per_cm3": 3.8e+20, "conduction_bottom_at": "Γ", "distance_to_the_next_conduction_band_eV": 0.0, "hole_mass_mₑ": 2.5, "hole_masses_by_direction_mₑ": {"along a": 1.1, "along b": 4.4, "along c": 23}, "hole_density_of_states_mass_mₑ": 6.1, "effective_density_of_valence_states_at_300_K_per_cm3": 3.8e+20, "valence_top_at": "near k = (0, 0, 0.36)", "distance_to_the_next_valence_band_eV": 0.0}, "structure": {"cell": {"a": 5.674, "b": 8.735, "c": 7.357}, "sites": [["Ca", "4a", 0, 0, 0], ["Cr", "4c", 0, 0.3657, 0.25], ["O", "8f", 0, 0.2611, 0.0689], ["O", "8g", 0.2416, 0.474, 0.25]], "relaxed_in": "r²SCAN", "starting_structure": "a guess, made by putting other elements into another crystal's structure, and relaxing or resizing it with learned potentials"}, "ground_state": {"method": "r²SCAN", "program": "dft", "energy_above_hull_meV_per_atom": 41, "magnetic_order": "none"}, "notes_on_the_results": {"notes": ["The valence band comes within 0.02 eV of its top at Γ too.", "The remaining notes are on the crystal's structure and ground state.", "The crystal lies 41 meV per atom above another structure of this formula, a measured one (COD 1010939) in space group I4_1/amd."]}, "run_times": {"this_property": ["r²SCAN single point with band energies, 2 runs (12 atoms, 48 k-points): 5 s (bands at 1 k-point) and 14 s (bands at 60 k-points) on 4 vCPUs (AMD EPYC).", "r²SCAN single point with band energies, 4 runs (12 atoms, 48 k-points): from 8 s (bands at 253 k-points) to 15 s (bands at 320 k-points) on 16 vCPUs (AMD EPYC), summing to 47 s.", "BoltzTraP2, band interpolation and Boltzmann transport (12 atoms, 10 bands, 565 irreducible k-points): 8 s on 4 vCPUs (AMD EPYC).", "Together these used 14 vCPU-minutes."]}}